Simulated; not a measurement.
{"formula": "BiBO3", "space_group": "P2_1/c", "property": "refractive index and optical absorption", "method": {"name": "r²SCAN by independent particles, moved to HSE06's gap, without excitons, local fields, phonons or spin–orbit coupling", "program": "dft", "known_error": "In our tests on 54 crystals with direct gaps over 1.2 eV, it missed the refractive index measured below the gap by 3% on average, while Abbe numbers were about a quarter too high, and absorption near the edge was often only half the measured."}, "notes": ["If p, d or f levels of Bi form a band edge, spin–orbit coupling mixes them, which can brighten a weak or forbidden transition, though not one that parity forbids, and can shrink the spread between polarisations.", "The onsets share the error of HSE06's gap. In our tests on 56 compounds of Tl, Pb or Bi, HSE06 without spin–orbit coupling missed the measured gap by 0.5 eV on average, and was usually too wide.", "Coordinates of k are in the reciprocal axes of the conventional cell.", "The remaining notes are on the crystal's structure and ground state.", "With spin–orbit coupling a gap in r²SCAN is usually too narrow, so it needn't be nearer the real one than the gap without."], "caution": "Some of these results are doubtful; see the notes after them.", "values": {"refractive_index_at_long_wavelengths": 2.02, "electronic_permittivity": 4.1, "refractive_index_at_589_nm": 2.08, "refractive_index_at_589_nm_by_polarisation": {"at 52° from c": 2.03, "along b": 2.08, "at 33° from a": 2.12}, "birefringence_at_long_wavelengths": 0.08, "birefringence_at_589_nm": 0.086, "abbe_number": 28, "onset_of_direct_absorption_at_1_per_μm_eV": 4.74, "onset_above_band_gap_eV": 0.31, "onset_of_direct_absorption_at_10_per_μm_eV": 5.03, "direct_absorption_at_589_nm_per_μm": 0, "efficiency_of_an_ideal_solar_cell_0.5_μm_thick_by_direct_absorption_percent": 0.0}, "structure": {"cell": {"a": 6.616, "b": 5.052, "c": 8.32, "beta": 109.25}, "sites": [["Bi", "4e", 0.2414, 0.2395, 0.1237], ["B", "4e", 0.2895, 0.7472, 0.8878], ["O", "4e", 0.1651, 0.6229, 0.4663], ["O", "4e", 0.2614, 0.0223, 0.363], ["O", "4e", 0.4296, 0.615, 0.3282]], "relaxed_in": "r²SCAN", "starting_structure": "a measured one from the Crystallography Open Database"}, "ground_state": {"method": "r²SCAN", "program": "dft", "energy_above_hull_meV_per_atom": 0, "magnetic_order": "none"}, "notes_on_the_results": {"notes": ["Every transition is moved up by 0.74 eV, which makes the least direct gap 4.43 eV, as in HSE06. That is also its band gap.", "The transition across r²SCAN's least direct gap, at the zone-boundary point k = (0.5, 0, 0), is forbidden or nearly so: its Kane energy 2|p|²/m is under 0.01 eV. The first transition at that point whose mean Kane energy is 1 eV or more lies 0.40 eV higher.", "Direct absorption that is under 1 per μm, but can still matter in a thick piece, begins at the least direct gap of 4.43 eV.", "Some polarisation reaches 1 per μm at 4.66 eV, and at 4.79 eV all of them do, a spread of 0.13 eV.", "Up to 11 eV, the mean ε₂, smoothed, has a peak of 6.6 at 7.4 eV.", "Spin–orbit coupling, which is left out, narrows the least direct gap by 0.39 eV, and may move the onsets by as much.", "The remaining notes are on the crystal's structure and ground state.", "Without spin–orbit coupling, a wide gap in r²SCAN of an oxide of Bi is typically within about 10% of the measured edge of absorption."]}, "run_times": {"this_property": ["HSE06 single point with band energies (20 atoms, 24 k-points, bands at 3 k-points): 52 s on 16 vCPUs (AMD EPYC).", "r²SCAN single point with independent-particle optics, 2 runs (20 atoms, 72 k-points): 14 s (1 k-point for the optics, 34 empty bands) and 7.3 min (58 empty bands) on 4 vCPUs.", "Together these used 44 vCPU-minutes."]}}